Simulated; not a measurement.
{"formula": "La3ZnN", "space_group": "Pm-3m", "property": "Bader charges", "method": {"name": "r²SCAN+rVV10, with Bader's analysis of the density", "program": "our DFT code", "known_error": "In our tests on over 100 crystals, our DFT code's and VASP's mean charges of an element differed by 0.01 e in the median, and by about 0.3 e at most, in perchlorates, where our DFT code's match a calculation with all the electrons."}, "notes": ["A Bader charge is not an oxidation state: in a salt it's usually smaller, and in an alloy it also counts how the atoms share the space.", "Our own script averages the atoms' charges, and gives any maximum of the density on a bond between two like atoms of a non-metal or metalloid to those atoms.", "Electrons between the atoms, as in an electride, count as an atom's unless the density has a maximum there."], "caution": "The crystal's structure or ground state is in some doubt; see the notes after the results.", "structure": {"cell": {"a": 5.057}, "sites": [["La", "3c", 0, 0.5, 0.5], ["Zn", "1a", 0, 0, 0], ["N", "1b", 0.5, 0.5, 0.5]], "relaxed_in": "r²SCAN+rVV10", "starting_structure": "a calculated one from the Alexandria database"}, "values": {"mean_charges_e": {"La": 1.16, "Zn": -1.63, "N": -1.86}, "mean_basin_volumes_Å3": {"La": 26.1, "Zn": 36.7, "N": 14.4}}, "ground_state": {"method": "r²SCAN+rVV10", "program": "our DFT code", "energy_above_hull_meV_per_atom": 55, "magnetic_order": "none"}, "notes_on_the_results": {"notes": ["The remaining notes are on the crystal's structure and ground state.", "The crystal lies 55 meV per atom above another structure of this formula, one from OQMD in space group Pnma."]}, "run_times": {"this_property": ["Our DFT code, r²SCAN+rVV10 single point with Bader charges (5 atoms, 686 k-points): 23 s on 4 vCPUs (Intel Xeon)."]}}